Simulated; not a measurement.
{"formula": "SmBiW2O9", "space_group": "Pnma", "property": "the gap in a hybrid whose share of exact exchange follows the crystal's screening", "method": {"name": "a dielectric-dependent hybrid, starting from the crystal as relaxed in r²SCAN", "program": "dft", "run_in": "DD-r²SCANH", "in_general": "DD-r²SCANH is r²SCAN with a share 1/ε∞ of exact exchange at every range. Elements beyond Ni bring spin–orbit coupling, except beside some lanthanides. Zero-point motion, narrowing wide gaps by up to 1 eV, is omitted. Allowing for both, over 39 solids (Riemelmoser et al., 2026, Nat. Commun. 17, 8323) its mean error was 0.1 eV for gaps under 4.5 eV and 0.4 above. HSE06 rivals it only below 2 eV. The DFT code gives the permittivity and the levels, and our own scripts find the band edges among them.", "caveats": ["This hybrid has no fitted number, but its authors chose r²SCAN as its base by agreement with measured band gaps, and this crystal may have been among those compared.", "Our PAW files hold the 4f electrons of Sm in the core, as those of a trivalent ion, so its 4f moments and levels are left out unless a method treats that shell by name."]}, "notes": ["The DFT code calculated the crystal as relaxed in r²SCAN, with no atom moved, in the dielectric-dependent hybrid DD-r²SCANH, which here is r²SCAN with 22.7% exact exchange at every range.", "The 4f electrons of Sm are held in the core, so this is the gap between the other bands, and any 4f level inside it is missed. The hybrid's stated error wasn't measured on such crystals."], "values": {"band_gap_by_DD-r²SCANH_in_eV": 5.23, "excess_of_the_least_direct_gap_over_the_band_gap_by_DD-r²SCANH_in_eV": 0.13, "electronic_permittivity_by_r²SCAN": 4.4}, "structure": {"cell": {"a": 32.444, "b": 5.67, "c": 4.005}, "sites": [["Sm", "4c", 0.167, 0.25, 0.2313], ["Bi", "4c", 0.0273, 0.25, 0.8032], ["W", "4c", 0.2938, 0.25, 0.2962], ["W", "4c", 0.422, 0.25, 0.7955], ["O", "4c", 0.24, 0.25, 0.2226], ["O", "4c", 0.2978, 0.25, 0.7402], ["O", "4c", 0.4277, 0.25, 0.2397], ["O", "8d", 0.0284, 0.5228, 0.2332], ["O", "8d", 0.1114, 0.5041, 0.2325], ["O", "8d", 0.1789, 0.0237, 0.7271]], "relaxed_in": "r²SCAN", "starting_structure": "a measured one from the Crystallography Open Database"}, "notes_on_the_results": {"notes": ["That share is the inverse of the electronic permittivity, which by perturbation theory in r²SCAN is 4.40, the mean of the principal values 4.09, 4.45 and 4.66.", "Band gap in DD-r²SCANH, without spin–orbit coupling: 5.23 eV, indirect, from a point near k = (0, 0.31, 0) to a point near k = (0, 0, 0.41). The least direct gap is 5.36 eV, at a point near k = (0, 0, 0.44). Here k is in the reciprocal axes of the conventional cell.", "The DFT code can't include spin–orbit coupling with that core, and with Bi and W present the coupling may narrow the gap, by anything from next to nothing to some tenths of an eV or more."]}, "run_times": {"this_calculation": ["r²SCAN DFPT permittivity and Born charges with their ground state (52 atoms, 20 k-points, 60-point k-mesh for the field's response in a reduced basis): 23 min on 16 vCPUs (AMD EPYC).", "r²SCAN-based global hybrid single point with band energies (52 atoms, 18 k-points, bands at 11 k-points): 19 min on 32 vCPUs (Intel Xeon).", "Together these used 16 vCPU-hours."]}}